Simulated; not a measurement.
{"material": "amorphous Al₆₀Sc₂₁Si₁₄Hf₅ oxynitride with 31% N", "family": "amorphous high-κ oxides", "design": {"base": "Al", "second": "Hf", "second_percent": 5, "third": "Sc", "third_percent": 21, "fourth": "Si", "fourth_percent": 14, "nitrogen": 31}, "nominal_atomic_percent": {"Al": 25.2, "Hf": 2.1, "N": 17.98, "O": 40.02, "Sc": 8.82, "Si": 5.88}, "method": "One cell of this glass, which learned potentials quenched from the melt and DFT then relaxed. One cell's values scatter about the glass's. Springs kept the hot anions from pairing. So fast a quench leaves more disorder than a real glass has, and the composition may really crystallise or unmix. VASP then calculated the cells in r²SCAN+rVV10 at one k-point, without spin. A cell counts as relaxed if no force is over 0.15 eV/Å. A learned potential proposes how the ions follow a strain or a field, and directions in which it slides are pinned. That can leave one cell's modulus a fifth too high. The moduli are Voigt's averages, an upper bound. Neighbours are counted within 1.32 times the cation's usual distance to its three nearest anions, and their means are over the cations. The mean bond length averages each kind of bond's median. The formation energy is from the elements' crystals and molecules, whose runs had their own cutoff and k-meshes, with no correction. The electrons' responses are plain r²SCAN's. The spectrum is of independent electrons on a finer mesh, with the empty bands raised by HSE06's shift. Tauc's line is fitted where α is 30,000 to 200,000 per cm, and no gap is given where it ends well below the cells' lowest transitions. The index is at 633 nm, from ε∞ in a finite field, with that spectrum's dispersion.", "check_against_measurements": {"summary": "Against measurements on dense films and bulk glasses of oxides and oxynitrides, this method's mean error, and its root-mean-square error in a change, were: density 1% low and 5% (45 cases); Young's modulus 18% low and 21% (29 cases); index 1% high and 3% (34 cases); dielectric constant κ 3% low and 37% (76 cases); Tauc gap 13% low and 23% (31 cases, and 1 with no value). Over amorphous materials of all sorts, they were 1% high and 2% for 50 bond lengths, and 1% high and 13% for 53 coordination numbers. No formation energy or thermal conductivity was compared.", "properties": {"density": {"bar": "met", "least_change_taken_as_resolved": "12%"}, "Young's modulus": {"bar": "missed, with an error in a change of 21% (23% among films), against a bar of 11% and 64% for predicting no change", "least_change_taken_as_resolved": "26%"}, "refractive index": {"bar": "missed, with an error in a change of 4.1% among films, against a bar of 3.5% and 19% for predicting no change", "least_change_taken_as_resolved": "7%"}, "dielectric constant κ": {"bar": "missed, with an error in a change of 37% (45% among films), against a bar of 15% and 90% for predicting no change", "least_change_taken_as_resolved": "57%"}, "Tauc gap": {"bar": "missed, with an error in a change of 23%, against a bar of 9% and 39% for predicting no change", "least_change_taken_as_resolved": "26%"}, "mean bond length": {"bar": "missed, with an error in a change of 2.7% among films, against a bar of 2% and 22% for predicting no change", "least_change_taken_as_resolved": "4%"}, "mean coordination number": {"bar": "missed, with an error in a change of 13% (15% among films), against a bar of 10% and 69% for predicting no change", "least_change_taken_as_resolved": "17%"}}}, "atoms_in_the_cell": {"Al": 25, "Hf": 2, "N": 18, "O": 40, "Sc": 9, "Si": 6}, "density_g_per_cm3": 3.82, "youngs_modulus_gpa": 165.533, "mean_coordination": 4.857, "mean_bond_length_angstrom": 1.924, "formation_energy_ev_per_atom": -2.705, "bulk_modulus_gpa": 132.457, "shear_modulus_gpa": 64.075, "failures": [], "structure_from_the_learned_potential": {"cubic_cell_side_angstrom": 10.284, "positions_angstrom": {"Al": [[9.063, 6.785, 0.346], [10.223, 8.963, 2.76], [4.652, 3.866, 3.235], [3.96, 1.342, 1.932], [2.872, 1.989, 5.498], [2.33, 8.615, 4.727], [2.618, 5.682, 9.288], [4.723, 3.873, 0.174], [8.833, 0.601, 4.15], [9.316, 3.768, 3.221], [5.55, 6.342, 0.748], [6.78, 4.975, 8.218], [3.08, 6.037, 4.006], [9.018, 10.096, 7.155], [2.189, 10.008, 7.136], [2.028, 3.047, 3.075], [4.702, 0.195, 4.782], [7.652, 8.904, 1.94], [2.581, 5.291, 6.457], [3.625, 8.75, 9.515], [4.649, 8.569, 2.587], [0.037, 6.462, 4.655], [9.919, 4.654, 8.369], [0.457, 4.647, 0.869], [8.086, 6.767, 6.691]], "Hf": [[2.204, 7.496, 1.377], [7.053, 5.386, 3.754]], "N": [[6.362, 4.733, 10.037], [7.91, 3.685, 2.023], [1.405, 9.305, 1.448], [6.185, 3.62, 4.243], [8.216, 10.184, 9.202], [9.173, 4.906, 10.155], [0.027, 1.037, 0.227], [6.85, 0.657, 4.416], [8.151, 1.554, 7.059], [3.957, 2.815, 9.072], [3.216, 7.696, 3.305], [9.095, 5.451, 3.841], [7.779, 2.355, 9.889], [3.046, 0.117, 8.805], [2.256, 1.818, 1.627], [2.165, 7.549, 9.545], [2.489, 8.167, 6.543], [3.819, 5.463, 7.94]], "O": [[2.771, 0.045, 5.055], [8.92, 2.41, 4.283], [5.024, 8.434, 8.544], [7.777, 0.423, 1.569], [0.733, 8.011, 3.984], [4.073, 5.892, 5.407], [4.505, 0.002, 2.969], [4.358, 8.035, 0.874], [9.749, 7.059, 6.195], [6.61, 6.666, 7.786], [0.015, 0.504, 2.912], [1.635, 4.252, 9.935], [4.714, 0.677, 0.44], [9.45, 7.535, 9.079], [7.027, 6.739, 5.246], [5.864, 3.752, 7.309], [6.331, 8.269, 2.878], [0.419, 9.602, 7.845], [0.118, 3.026, 8.006], [0.521, 3.694, 2.309], [5.821, 0.948, 8.376], [0.542, 6.359, 1.299], [1.155, 5.51, 7.745], [3.181, 3.565, 6.439], [8.61, 9.101, 3.558], [5.086, 8.863, 5.423], [1.602, 5.692, 4.988], [1.357, 2.68, 4.696], [7.862, 8.725, 6.882], [3.897, 5.479, 0.375], [1.777, 1.461, 6.96], [3.678, 2.37, 3.744], [4.616, 1.491, 5.974], [5.003, 2.912, 1.693], [5.562, 5.642, 2.404], [7.126, 7.406, 0.453], [9.245, 8.365, 1.301], [8.425, 5.05, 7.458], [9.807, 0.224, 5.59], [3.047, 4.628, 2.971]], "Sc": [[10.215, 2.186, 6.102], [0.183, 9.218, 9.849], [4.584, 7.347, 6.772], [6.822, 2.134, 2.809], [6.52, 2.219, 5.822], [1.609, 2.202, 9.056], [6.989, 8.811, 4.874], [0.842, 7.515, 7.605], [6.976, 8.434, 8.813]], "Si": [[1.023, 0.728, 1.595], [7.798, 3.921, 0.367], [4.398, 1.112, 9.194], [7.399, 1.351, 8.524], [8.608, 0.976, 0.234], [4.256, 3.835, 7.67]]}}, "structure_relaxed_by_dft": {"cubic_cell_side_angstrom": 10.277, "positions_angstrom": {"Al": [[9.034, 6.779, 0.344], [10.228, 8.952, 2.748], [4.645, 3.879, 3.216], [3.967, 1.336, 1.936], [2.872, 1.99, 5.476], [2.336, 8.62, 4.722], [2.607, 5.683, 9.279], [4.706, 3.866, 0.176], [8.837, 0.59, 4.146], [9.304, 3.778, 3.216], [5.532, 6.329, 0.746], [6.765, 4.972, 8.208], [3.076, 6.03, 4.007], [9.013, 10.091, 7.167], [2.199, 10.012, 7.122], [2.016, 3.046, 3.061], [4.739, 0.21, 4.774], [7.656, 8.909, 1.962], [2.581, 5.29, 6.456], [3.625, 8.743, 9.513], [4.663, 8.555, 2.592], [0.041, 6.467, 4.659], [9.911, 4.654, 8.36], [0.454, 4.65, 0.864], [8.081, 6.754, 6.684]], "Hf": [[2.22, 7.462, 1.391], [7.034, 5.395, 3.74]], "N": [[6.344, 4.726, 10.025], [7.877, 3.732, 2.034], [1.414, 9.286, 1.442], [6.173, 3.624, 4.244], [8.208, 10.179, 9.189], [9.161, 4.904, 10.142], [0.037, 1.019, 0.226], [6.831, 0.647, 4.418], [8.153, 1.56, 7.052], [3.947, 2.809, 9.064], [3.228, 7.695, 3.314], [9.084, 5.447, 3.865], [7.784, 2.355, 9.897], [3.051, 0.11, 8.788], [2.262, 1.819, 1.615], [2.157, 7.552, 9.545], [2.499, 8.169, 6.54], [3.813, 5.456, 7.933]], "O": [[2.779, 0.054, 5.049], [8.879, 2.396, 4.239], [5.023, 8.41, 8.547], [7.779, 0.429, 1.58], [0.74, 8.008, 3.984], [4.079, 5.886, 5.399], [4.517, 10.273, 2.967], [4.361, 8.019, 0.879], [9.738, 7.058, 6.196], [6.613, 6.664, 7.781], [0.022, 0.499, 2.908], [1.627, 4.25, 9.921], [4.708, 0.663, 0.441], [9.428, 7.527, 9.065], [7.012, 6.732, 5.25], [5.852, 3.75, 7.299], [6.343, 8.228, 2.88], [0.427, 9.599, 7.847], [0.125, 3.026, 8.004], [0.502, 3.68, 2.291], [5.819, 0.966, 8.368], [0.534, 6.362, 1.298], [1.159, 5.512, 7.749], [3.168, 3.561, 6.427], [8.611, 9.094, 3.562], [5.094, 8.863, 5.415], [1.602, 5.7, 4.998], [1.345, 2.678, 4.679], [7.86, 8.714, 6.882], [3.881, 5.479, 0.368], [1.776, 1.466, 6.947], [3.675, 2.374, 3.732], [4.615, 1.497, 5.972], [5.002, 2.908, 1.687], [5.516, 5.611, 2.402], [7.117, 7.367, 0.453], [9.23, 8.366, 1.294], [8.417, 5.042, 7.449], [9.794, 0.223, 5.595], [3.022, 4.629, 2.96]], "Sc": [[10.213, 2.184, 6.102], [0.196, 9.191, 9.843], [4.605, 7.341, 6.755], [6.83, 2.138, 2.811], [6.511, 2.235, 5.829], [1.606, 2.203, 9.06], [7.001, 8.797, 4.887], [0.836, 7.52, 7.591], [6.976, 8.417, 8.82]], "Si": [[1.036, 0.718, 1.593], [7.782, 3.927, 0.368], [4.392, 1.105, 9.186], [7.399, 1.36, 8.521], [8.61, 0.97, 0.234], [4.241, 3.827, 7.661]]}}, "run_times": ["melt and quench on the learned potential PET-MAD-S 1.6 (with VASP's single points, to correct its pressure), 6 runs (100 atoms): 3,905 to 5,639 s each on 4 vCPUs (AMD EPYC, Intel Xeon).", "r²SCAN+rVV10 relaxation in VASP, 6 runs (100 atoms): 325 to 526 s each on 16 vCPUs (AMD EPYC, Intel Xeon).", "r²SCAN response to a field in VASP, 4 runs (100 atoms): 715 to 1,695 s each on 16 vCPUs (AMD EPYC, Intel Xeon).", "r²SCAN+rVV10 force constants in VASP, 4 runs (100 atoms): 585 to 896 s each on 16 vCPUs (AMD EPYC, Intel Xeon).", "r²SCAN+rVV10 elastic constants in VASP, 6 runs (100 atoms): 843 to 1,989 s each on 16 vCPUs (AMD EPYC, Intel Xeon).", "HSE06 levels in VASP, 4 runs (100 atoms): 81 to 228 s each on 16 vCPUs (AMD EPYC, Intel Xeon).", "r²SCAN optical spectrum in VASP, 4 runs (100 atoms): 419 to 637 s each on 16 vCPUs (AMD EPYC, Intel Xeon)."]}